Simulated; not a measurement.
{"formula": "Sr3Pd2Ge3", "space_group": "Cmcm", "property": "relaxed structure and formation energy", "method": {"name": "r²SCAN", "program": "dft", "known_error": "On alloys and other crystals with few anions or none in our tests, it missed measured formation enthalpies by 0.05 eV per atom and volumes by 1.5% on average. Its competing phases and elements may have used any of our builds. Put on one zero, their energies agreed within 0.13 meV per atom in nine of ten, but about one magnetic run in fifty ended in another state."}, "notes": ["The hull is built from a list of measured and predicted phases of these elements, in the same method. Most of those were relaxed by a learned potential and then loosely by DFT, which in a few left the potential's cell as it was.", "In our tests the cohesive energies of 22 transition metals missed by 0.4 eV per atom on average, and a compound carries its elements' errors in proportion.", "The states at the Fermi level are averaged over about 0.1 eV.", "A label such as Sr1 counts that element's sites, in the structure's order.", "The formation energy is relative to fcc Sr (ferromagnetic in r²SCAN, unlike the real metal; the moments lower that metal by about 8 meV per Sr atom), fcc Pd (ferromagnetic in r²SCAN, unlike the real metal; the moments lower that metal by about 10 meV per Pd atom) and diamond Ge.", "Our list of phases has no other structure of this formula, so none was compared."], "values": {"formation_energy_eV_per_atom": -0.677, "energy_above_hull_meV_per_atom": 101, "cohesive_energy_eV_per_atom": 3.83, "band_gap_eV": 0.0, "states_at_fermi_level_per_eV_per_atom": 0.7, "unenhanced_sommerfeld_coefficient_mJ_per_K2_per_mol_of_atoms": 1.65, "density_g_per_cm3": 5.92, "volume_Å3_per_atom": 24.32, "magnetic_order": "none", "dimensions_of_bonding": 3, "is_polar": false, "nearest_neighbours_Å": {"Pd–Ge": 2.54, "Sr–Ge": 3.16}, "neighbours": {"Sr1": "5 Ge (2 at 3.16, 2 at 3.24 and 1 at 3.46 Å), 4 Pd at 3.34 Å and 6 Sr (2 at 3.91 and 4 at 3.94 Å)", "Sr2": "7 Ge at 3.26 to 3.53 Å, 4 Pd (2 at 3.27, 1 at 3.30 and 1 at 3.52 Å) and 4 Sr (1 at 3.76, 1 at 3.91 and 2 at 3.94 Å)", "Pd": "4 Ge (2 at 2.54, 1 at 2.65 and 1 at 2.68 Å) and 6 Sr at 3.27 to 3.52 Å", "Ge1": "2 Pd at 2.68 Å (120° apart) and 7 Sr (2 at 3.16, 4 at 3.28 and 1 at 3.46 Å)", "Ge2": "3 Pd (2 at 2.54 and 1 at 2.65 Å), 6 Sr at 3.24 to 3.53 Å and 3 Ge (1 at 3.48 and 2 at 3.49 Å)"}, "shortest_distances_of_other_pairs_Å": {"Pd–Pd": 3.84}, "lowest_mixture_of_other_formulas": [{"formula": "SrPdGe", "space_group": "P2_1/c", "share_of_atoms": 0.75, "formation_energy_eV_per_atom": -0.797, "structure_is_from": "Alexandria"}, {"formula": "SrGe", "space_group": "Cmcm", "share_of_atoms": 0.25, "formation_energy_eV_per_atom": -0.721, "structure_is_from": "the Materials Project"}], "energy_above_that_mixture_meV_per_atom": 101}, "structure": {"cell": {"a": 4.476, "b": 11.366, "c": 15.296}, "sites": [["Sr", "4c", 0, 0.1358, 0.25], ["Sr", "8f", 0, 0.4228, 0.1087], ["Pd", "8f", 0, 0.2868, 0.5982], ["Ge", "4c", 0, 0.8315, 0.25], ["Ge", "8f", 0, 0.144, 0.0385]], "relaxed_in": "r²SCAN", "before_relaxation": {"source": "a calculated one from the Alexandria database", "space_group": "Cmcm", "cell": {"a": 4.535, "b": 11.304, "c": 15.383}, "sites": [["Sr", "4c", 0, 0.1336, 0.25], ["Sr", "8f", 0, 0.4209, 0.1097], ["Pd", "8f", 0, 0.2887, 0.5977], ["Ge", "4c", 0, 0.8295, 0.25], ["Ge", "8f", 0, 0.1398, 0.0373]]}}, "notes_on_the_results": {"notes": ["DFT reaches this structure both by itself and after a learned potential has taken the relaxation's first steps. No distortion of lower symmetry was looked for, except any that an order of spins or orbitals brings, so the crystal may be unstable against one.", "No moments survive from a start with parallel spins."]}, "run_times": {"relaxation_and_ground_state": ["The learned potential PET-MAD, first guess at the structure, which DFT may not use (16 atoms): 15 s on 4 vCPUs (Intel Xeon).", "r²SCAN single point, 3 runs (16 atoms): from 16 s (24 k-points, spin-polarised) to 21 s (96 k-points, light settings) on 4 vCPUs (AMD EPYC), summing to 53 s.", "r²SCAN single point, 2 runs (16 atoms): 17 s (96 k-points, spin-polarised, light settings) and 31 s (288 k-points) on 16 vCPUs (Intel Xeon).", "r²SCAN relaxation, 2 runs (16 atoms): 12 s (40 k-points, 5 steps) and 25 s (120 k-points, 6 steps) on 16 vCPUs (Intel Xeon).", "r²SCAN single point with band energies (16 atoms, 180 k-points, bands at 130 k-points): 43 s on 16 vCPUs (Intel Xeon).", "Together these used 39 vCPU-minutes."]}}